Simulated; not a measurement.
{"formula": "WO3", "space_group": "P2_1/c", "property": "point defect", "of": {"defect": "interstitial Cu"}, "method": {"name": "HSE06 supercell at one k-point, with the atoms relaxed from where r²SCAN left them after a search in PBEsol, and corrected for its size, with r²SCAN's changes of energy in a larger supercell of 128 atoms", "program": "VASP 6.6.1, with our DFT code for the band gap and the permittivities, our DFT code for the search for higher spins, and pydefect 0.10.1 for the correction", "known_error": "This sort of defect wasn't checked systematically, but donors' levels deeper than 0.1 eV were 0.3 eV from measured ones on average, and anion vacancies' 0.5 eV; those tests had no larger supercell and no relaxation in the hybrid."}, "notes": ["Charges from +3 to −1 were calculated, in a supercell of 64 atoms whose images lie 10.5 Å apart. There, at one mean-value k-point, away from Γ, VASP relaxed 36 defect structures with PBEsol, and then, with r²SCAN, the best at each charge that the defect held. A relaxation stops, often at its first step in the second functional, once it is predicted to gain under 4 meV more in the first or 8 meV in the second, and that gain is counted. One that runs out of steps may have up to 50 meV left. The size correction (after Kumagai and Oba) uses a static permittivity of 11 to over 200 by axis.", "A shallow level's depth isn't the hybrid's own, since the model takes its mass and permittivity from the study in r²SCAN. In such a compound of W, HSE06's gap may be too wide as well as too narrow, and the levels' depths err with it.", "The remaining notes are on the crystal's structure and ground state.", "The gap in r²SCAN is typically 20 to 30% too narrow, by our tests."], "caution": "Some of these results are doubtful; see the notes after them.", "values": {"host_band_gap_eV": 2.9, "stable_charges": [3, 2, 1, 0], "transition_levels": [{"charges": "+3/+2", "above_valence_band_eV": 0.43, "below_conduction_band_eV": 2.47}, {"charges": "+2/+1", "above_valence_band_eV": 2.45, "below_conduction_band_eV": 0.45}, {"charges": "+1/0", "above_valence_band_eV": 2.9, "below_conduction_band_eV": 0.0, "kind": "shallow donor"}], "capture_of_a_carrier": {"charge_before": 1, "captures": "hole", "zero_phonon_line_eV": 2.45, "relaxation_energy_eV": 0.98, "mean_phonon_energy_meV": null, "huang_rhys_factor": null, "classical_barrier_to_nonradiative_capture_eV": null, "emission_peak_if_radiative_eV": 1.47, "emission_width_at_300_K_eV": 0.64}}, "structure": {"cell": {"a": 7.341, "b": 7.554, "c": 10.603, "beta": 133.12}, "sites": [["W", "4e", 0.0331, 0.0301, 0.2807], ["W", "4e", 0.4688, 0.5255, 0.7168], ["O", "4e", 0.0229, 0.2406, 0.7353], ["O", "4e", 0.2134, 0.0106, 0.9951], ["O", "4e", 0.2238, 0.0355, 0.5055], ["O", "4e", 0.2787, 0.5339, 0.2787], ["O", "4e", 0.2801, 0.5336, 0.7807], ["O", "4e", 0.5026, 0.7405, 0.2206]], "relaxed_in": "r²SCAN", "starting_structure": "a measured one from the Crystallography Open Database"}, "ground_state": {"method": "r²SCAN", "program": "our DFT code", "energy_above_hull_meV_per_atom": 0, "magnetic_order": "none"}, "notes_on_the_results": {"notes": ["VASP then relaxed the perfect cell and four of the defect's structures in HSE06, on the same lattice. The perfect cell's atoms moved by up to 0.07 Å, which gained 0.17 eV, and the defect's structures were given the same moves beforehand. The valence-band top is the perfect cell's highest level, moved by r²SCAN's step from its k-point to the true top, and the gap of 2.9 eV is HSE06's by our DFT code. These values leave out spin–orbit coupling, which narrows the ground state's gap by 0.08 eV.", "With r²SCAN, VASP also relaxed the states that are stable or nearly so in a larger supercell, of 128 atoms whose images lie 13.0 Å apart, and corrected them likewise. That changed their energies by −0.14 eV at +3, +0.03 eV at +2 and +0.05 eV at +1. HSE06 wasn't run in that cell, and its energies at those charges are given the same changes. A still larger cell might move a level by up to as much again, either way.", "As the Fermi level rises through the gap, the defect's charge goes from +3 to +2, then +1, then 0. (+3/+2) lies 0.43 eV above the valence-band top and 2.47 eV below the conduction-band bottom. (+2/+1) lies 2.45 eV above the valence-band top and 0.45 eV below the conduction-band bottom. (+1/0) is shallow: no deeper state of its electron was found, and a hydrogen-like model with a calculated band mass of 0.44 free-electron masses binds it by under 0.01 eV. No negative state was found to be stable in the gap.", "At a charge of +1, it has 4 O at 2.09 to 2.34 Å. At a charge of +2, with one unpaired electron and 75% of the atoms' spin on one Cu, it has 4 O at 1.98 to 2.07 Å. At a charge of +3, it has 4 O at 1.84 to 1.88 Å.", "Where a closed shell's last filled and first empty orbitals lay close in energy and were at least partly localised, our DFT code relaxed it in r²SCAN both without spin and as a triplet, in the first supercell. For the charge of +1, where they lay 0.57 eV apart, the triplet puts an electron into the conduction band, and so isn't counted as a state of the defect; its total energy is 0.61 eV higher than the closed shell's. Our DFT code then ran HSE06 on both spins, each held at its own structure in r²SCAN. In HSE06 the triplet at +1 puts a carrier into a band. At the closed shell's structure instead, the triplet puts a carrier into a band. The spins' order may differ in the larger supercell, where they weren't compared. No state with opposed spins and no net moment was sought.", "In HSE06 some of the charge is in a band at a charge of 0, so that state is left out.", "The defect's own relaxation in HSE06 gained 0.14 eV at +3, 0.09 eV at +2 and 0.08 eV at +1.", "At a charge of +1 the defect can capture a hole from the valence-band top, which frees 2.45 eV. The atoms then move, and give 0.98 eV to phonons, so the emission peaks at 1.47 eV. Of that relaxation, 0.39 eV is the correction for the cell's size, mostly for the ions' polarisation beyond it. The motion and its forces are only those within the cell. By the forces that set off that motion, the phonons' mean energy is 64 meV, and so the Huang–Rhys factor is 15. That makes the band 0.59 eV wide at half its height in the cold, and 0.64 eV at 300 K. The two states' parabolas cross 0.56 eV up, which is the classical barrier to capture without light. Any error in HSE06's gap passes into these energies. The atoms' path between the two charges isn't known, so the phonons' energy, the Huang–Rhys factor and the barrier can't be trusted. In our one test, HSE06 put the emission of C in GaN 0.6 eV too low.", "Where Cu has a partly filled d or f shell, its levels are less sure, since its starting structures and spins are r²SCAN's, and a hybrid too can misplace such a shell. No search was made for a distortion that traps its electron on the host's atoms, and one so light is taken to stay free.", "These further numbers aren't settled. A state at a charge of 0 isn't counted, since some of the charge is in a band. If it is counted, then by HSE06's own states, at +3, +2, +1 and 0, (+1/0) lies 0.01 eV below the conduction-band bottom. The energy of so spread an electron depends on the cell. At its one k-point, the perfect crystal's lowest empty level lies 0.35 eV above the conduction-band bottom, and the electron gains up to 0.15 eV by exchange with itself.", "Each charge's spin was chosen in PBEsol, unless a triplet was run as above, and at a k-point that splits degenerate levels, so a higher one may be the true one. Only its likeliest places were calculated, so a lower one may have been missed. Only the nearest neighbours are listed, so longer bonds may be left out."]}, "run_times": {"this_property": ["Our DFT code, HSE06 single point with band energies (32 atoms, 3×3×3 k-mesh, bands at 6 k-points): 4.5 min on 16 vCPUs (AMD EPYC).", "Our DFT code, r²SCAN single point with band energies (32 atoms, 54 k-points, bands at 4 k-points): 7 s on 16 vCPUs (AMD EPYC).", "Our DFT code, r²SCAN DFPT Γ-point phonons, permittivity and Born charges with their ground state (32 atoms, 36 k-points, 36-point k-mesh for the density and further k-points of its own for the field's response): 10 s on one H100 GPU.", "Our DFT code, r²SCAN DFPT Γ-point phonons with their ground state (32 atoms, 128 k-points): 2.9 min on 16 vCPUs (AMD EPYC).", "pydefect, finite-size charge corrections, 48 runs: 2 to 4 s each on 4 vCPUs (AMD EPYC), summing to 2.0 min.", "Our DFT code, r²SCAN relaxation of a supercell's atoms, to compare its spins, 2 runs (65 atoms, 1 k-point): 54 s (3 steps) and 7.3 min (spin-polarised, 7 steps) on 4 vCPUs (Intel Xeon).", "Our DFT code, HSE06 single point of a supercell, to compare its spins, 3 runs (65 atoms, 1 k-point): from 3.1 min to 24 min (spin-polarised) on 4 vCPUs (Intel Xeon), summing to 46 min.", "Its runs, timed or not, include those on the perfect crystal, and the semilocal search for the defect's structures."]}}